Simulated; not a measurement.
{"material": "amorphous Sc₂O₃", "defect": "Br in place of O", "method": "These results are calculated by density functional theory, in the hybrid HSE06 unless a key names another functional. The film is modelled by 6 periodic cells, with no surface, which were chosen from 11 for a low energy and a wide gap. First the learned potential PET-MAD-S 1.6 quenched them from the melt at about 300 K/ps, with springs to keep hot anions from pairing. r²SCAN then aged each by keeping whichever of over 100 local disturbances lowered it, and r²SCAN+rVV10 relaxed it to zero stress. Plain r²SCAN then relaxed its atoms once more. Each site is a random O atom of a cell. The film only relaxes about the defect, and isn't melted or annealed with it, so an impurity that was there during growth may be bonded otherwise. Our plane-wave PAW DFT code relaxed each charge at fixed volume and spin, first in r²SCAN (500 eV) from distorted starts and from the neighbouring charges' structures, and then in HSE06 (450 eV) from the best of those, at Γ. Spin–orbit coupling and zero-point motion are left out. Charged cells have Kumagai and Oba's correction, and vertical levels that of Gake et al., both in our own code, with the film's dielectric constants from perturbation theory in r²SCAN, at Γ in one to three of its cells.", "known_error": "In our tests, mostly on vacancies, H and main-group guests in oxides and nitrides, a site's thermodynamic level in HSE06 moved by 0.05 eV in VASP at the same structures (root mean square), by 0.2 in a cell four times as large, and by 0.2 with 60% more starts, which moved a mean of six sites by 0.1. Most hardly moved, and a few by 1 eV or more. Those starts moved HSE06's vertical levels by 0.4 eV, and formation energies in both HSE06 and r²SCAN by 0.2, apart from two sites in Si₃N₄. Where we compared them, HSE06's gaps of such cells lay from about 1.5 eV under measured ones (SiO₂ and AlN) to about 1 over (Nb₂O₅), so whether a level near an edge is in a real film's gap isn't settled.", "check_against_measurements": "In HSE06, eleven vertical levels in amorphous oxides were 0.9 eV from measured absorption, photoemission and detrapping energies (root mean square), which misses our bar of 0.6, though an absorption also has the attraction that these leave out. The error in a change was 1.2 eV, against 2.1 for predicting none. HSE06's thermodynamic levels in two silicate glasses failed against redox potentials in melts: under 80% of pairs were in order, and changes were worse than predicting none. A melt compensates each charge and these cells don't, and the errors follow the defect's charge, by about 1 eV for each unit.", "definitions": "A level is the Fermi level at which two relaxed charges are equal in energy, whatever barrier lies between them. A vertical level keeps the atoms of its first charge, and has no attraction between electron and hole. Each method's edges are its own highest filled and lowest empty levels of the same cell with nothing added. They can be tail states, and they and the film's own traps can lie on the miscoordinated atoms that a fast quench leaves. U is the level at which a charge gains an electron less that at which it loses one. It is given only at sites where every carrier is on or beside the defect, so its mean needn't be the difference of the mean levels. A carrier counts as spread if under about half of it lies in a sphere of 15 atoms' volume. So small a cell can't hold a shallow, hydrogen-like state. A state with no unpaired electron is spin-restricted. Each method has its own state of each charge, which is the lowest that it found, except that one with a spread carrier has to be 0.7 eV lower to count, and one with a carrier trapped elsewhere 0.5 eV. Charges that weren't tried can be lower, as the film itself can trap further carriers. A bond is any contact within 0.45 Å of the covalent radii's sum that no third atom bridges at over 80°. Formation energies have the Fermi level at the method's own valence edge, and exchange atoms with solid Br₂ and O₂ molecules. They leave out what the glass itself gained, where undoing the defect shows a gain. An atom's spin or share is that in its Voronoi cell.", "charges_tried": ["+1", "0", "−1"], "site": "2 of 6", "place_angstrom": [7.36, 2.96, 9.67], "bonds_of_the_O_that_was_there_in_r2scan": "Sc at 2.10, Sc at 2.10, Sc at 2.16, Sc at 2.21 Å", "the_host_cells_atoms_by_number_of_bonds_in_r2scan": {"O": {"3": 11, "4": 45, "5": 7}, "Sc": {"5": 8, "6": 30, "7": 4}}, "structure_before_relaxing_made_from_the_r2scan_host": {"lattice_angstrom": [[10.679, -0.24, -0.028], [-0.235, 10.701, 0.098], [-0.025, 0.101, 10.913]], "positions_angstrom": {"O1": [5.92, 8.95, 7.25], "O2": [6.5, 0.96, 1.56], "O3": [4.73, 3.15, 10.09], "O4": [3.81, 9.25, 5.46], "O5": [9.81, 4.94, 9.51], "O6": [1.84, 2.61, 9.66], "O7": [7.62, 6.35, 4.8], "O8": [2.94, 4.02, 7.15], "O9": [4.9, 6.62, 2.49], "O10": [10.43, 7.69, 9.77], "O11": [0.27, 3.4, 7.5], "O12": [9.78, 7.19, 1.46], "O13": [8.66, 9.43, 6.65], "O14": [5.4, 3.87, 2.18], "O15": [4.37, 1.11, 4.86], "O16": [0.79, 4.89, 5.34], "O17": [3.0, 8.47, 8.51], "O18": [10.64, 4.6, 1.45], "O19": [6.37, 9.04, 4.39], "O20": [2.04, 5.55, 9.33], "O21": [6.69, 1.15, 6.98], "O22": [1.56, 1.5, 5.84], "O23": [7.28, 8.79, 1.49], "O24": [6.85, 0.42, 9.81], "O25": [7.48, 5.99, 2.14], "O26": [5.34, 8.42, 10.46], "O27": [2.29, 5.14, 2.94], "O28": [6.1, 3.7, 5.0], "O29": [8.24, 4.05, 6.85], "O30": [1.29, 0.36, 8.32], "O31": [7.5, 6.68, 7.44], "O32": [1.8, 9.59, 10.68], "O33": [0.9, 9.57, 5.97], "O34": [9.41, 0.89, 8.47], "O35": [2.54, 3.85, 0.85], "O36": [9.06, 3.63, 4.31], "O37": [9.48, 1.37, 5.72], "O38": [9.7, -0.19, 11.23], "O39": [3.92, 1.31, 7.78], "O40": [8.08, 3.59, 1.12], "O41": [8.03, 8.69, 9.21], "O42": [1.45, 1.08, 0.92], "O43": [2.27, 7.43, 3.95], "O44": [1.53, 10.26, 3.21], "O45": [9.19, 9.48, 3.32], "O46": [4.82, 6.32, 5.17], "O47": [4.97, 6.29, 7.97], "O48": [2.33, 6.69, 6.5], "O49": [10.19, 6.74, 4.07], "O50": [10.32, 6.41, 6.93], "O51": [7.57, 6.5, 10.36], "O52": [10.01, 2.49, 10.49], "O53": [8.98, 1.26, 2.2], "O54": [6.88, 1.05, 4.25], "O55": [2.14, 6.92, 0.93], "O56": [3.67, 1.61, 2.14], "O57": [4.33, 9.41, 2.17], "O58": [0.57, 2.4, 3.29], "O59": [5.45, 3.69, 7.64], "O60": [4.99, 5.65, 10.79], "O61": [4.11, 0.42, 10.58], "O62": [3.42, 3.53, 4.47], "Sc63": [9.56, 3.13, 2.46], "Sc64": [4.39, 2.8, 6.05], "Sc65": [9.19, 6.71, 8.6], "Sc66": [9.34, 5.32, 5.41], "Sc67": [2.61, 10.26, 1.5], "Sc68": [2.02, 2.23, 7.72], "Sc69": [4.03, 4.77, 8.87], "Sc70": [5.4, 2.01, 3.08], "Sc71": [3.97, 7.75, 6.91], "Sc72": [6.36, 5.16, 6.64], "Sc73": [5.76, 1.93, 8.77], "Sc74": [3.26, 2.12, 0.15], "Sc75": [9.01, 8.55, 0.05], "Sc76": [5.55, 10.08, 0.5], "Sc77": [1.72, 7.7, 9.99], "Sc78": [8.94, 5.42, 0.62], "Sc79": [-0.39, 10.89, 6.84], "Sc80": [1.17, 5.24, 7.44], "Sc81": [2.37, 3.09, 2.8], "Sc82": [7.77, 2.39, 5.55], "Sc83": [7.61, 10.4, 8.22], "Sc84": [6.18, 7.11, 0.94], "Sc85": [0.82, 4.22, 10.56], "Sc86": [7.37, 8.13, 5.98], "Sc87": [0.87, 7.71, 5.48], "Sc88": [8.61, 7.55, 3.05], "Sc89": [3.53, 5.56, 1.33], "Sc90": [5.51, 10.53, 5.68], "Sc91": [6.29, 7.58, 8.94], "Sc92": [2.85, 10.33, 9.07], "Sc93": [9.14, 3.12, 8.57], "Sc94": [0.04, 0.42, 2.34], "Sc95": [6.23, 3.95, 0.29], "Sc96": [0.89, 6.57, 2.48], "Sc97": [4.29, 8.16, 3.73], "Sc98": [7.44, 10.43, 3.02], "Sc99": [6.1, 5.31, 3.58], "Sc100": [2.54, -0.04, 4.89], "Sc101": [2.83, 5.45, 4.86], "Sc102": [0.22, 2.91, 5.29], "Sc103": [8.21, 1.5, 0.21], "Sc104": [0.36, 1.0, 10.06], "Br105": [7.36, 2.96, 9.67]}}, "gap_in_hse06_ev": 5.66, "gap_in_r2scan_ev": 4.41, "levels": [{"charges": "+1/0", "above_valence_edge_in_hse06_ev": 4.67, "below_conduction_edge_in_hse06_ev": 1.0, "above_valence_edge_in_r2scan_ev": 3.84, "notes_on_hse06": ["Here the spin changes on the atoms beside the Br, and hardly on the Br itself."]}, {"charges": "0/−1", "above_valence_edge_in_hse06_ev": 5.21, "below_conduction_edge_in_hse06_ev": 0.46, "above_valence_edge_in_r2scan_ev": 4.32, "notes_on_hse06": ["Here the spin changes on the atoms beside the Br, and hardly on the Br itself."]}], "vertical_levels": [{"from_charge": "+1", "to_charge": "0", "above_valence_edge_in_hse06_ev": 5.43, "below_conduction_edge_in_hse06_ev": 0.24}, {"from_charge": "0", "to_charge": "+1", "above_valence_edge_in_hse06_ev": 3.68, "below_conduction_edge_in_hse06_ev": 1.99}, {"from_charge": "−1", "to_charge": "0", "above_valence_edge_in_hse06_ev": 4.44, "below_conduction_edge_in_hse06_ev": 1.22}], "u_by_charge_in_hse06_ev": {"0": 0.54}, "states_in_hse06": [{"charge": "+1", "unpaired_electrons": 0, "lowest_of_the_charges_tried_at_fermi_levels": "below 4.67 eV", "formation_energy_in_r2scan_ev": 1.62, "correction_included_in_hse06_ev": 0.26, "bonds_of_the_added_Br": "Sc at 2.62, Sc at 2.63, Sc at 2.84, Sc at 2.90, Sc at 3.12, Sc at 3.12 Å", "unpaired_electrons_tried_in_either_method": [0], "starts": {"HSE06": 1, "r²SCAN": 6}, "largest_force_ev_per_angstrom": 0.032, "relaxed_positions_of_atoms_that_moved_over_0.15_angstrom": {"O5": [10.31, 4.83, 9.06], "O11": [0.4, 3.3, 7.31], "O14": [5.28, 3.8, 2.51], "O18": [10.52, 4.61, 1.36], "O20": [2.2, 5.58, 9.4], "O24": [6.92, 0.78, 9.85], "O28": [6.12, 3.83, 5.19], "O29": [8.38, 4.01, 6.78], "O40": [7.96, 3.44, 1.21], "O41": [7.88, 8.98, 9.31], "O46": [4.72, 6.44, 5.14], "O51": [7.69, 6.82, 10.5], "O60": [5.0, 5.61, 10.97], "Sc65": [9.31, 6.54, 8.55], "Sc70": [5.35, 1.83, 3.1], "Sc72": [6.51, 5.05, 6.89], "Sc73": [5.54, 1.84, 8.74], "Sc78": [8.72, 5.43, 0.78], "Sc93": [9.47, 2.98, 8.34], "Sc95": [5.98, 3.86, 0.7], "Sc99": [6.01, 5.39, 3.77], "Sc103": [8.3, 1.41, 0.37], "Br105": [7.43, 4.22, 9.44]}}, {"charge": "0", "unpaired_electrons": 1, "carriers": "on or beside the defect", "lowest_of_the_charges_tried_at_fermi_levels": "above 4.67 eV and below 5.21 eV", "formation_energy_in_r2scan_ev": 5.46, "bonds_of_the_added_Br": "Sc at 2.61, Sc at 2.62, Sc at 2.82, Sc at 2.89, Sc at 3.08, Sc at 3.09 Å", "atoms_with_most_spin": [{"atom": "Sc95", "spin": 0.4, "from_the_added_atom_angstrom": 2.6, "bonds": "O at 1.99, O at 2.08, O at 2.11, O at 2.12, Br at 2.61 Å"}, {"atom": "Sc78", "spin": 0.25, "from_the_added_atom_angstrom": 2.8, "bonds": "O at 2.05, O at 2.06, O at 2.11, O at 2.14, O at 2.21, Br at 2.82 Å"}], "unpaired_electrons_tried_in_either_method": [1], "starts": {"HSE06": 1, "r²SCAN": 6}, "largest_force_ev_per_angstrom": 0.039, "relaxed_positions_of_atoms_that_moved_over_0.15_angstrom": {"O5": [10.33, 4.81, 9.05], "O7": [7.58, 6.34, 4.96], "O11": [0.41, 3.29, 7.31], "O14": [5.27, 3.83, 2.53], "O18": [10.49, 4.61, 1.36], "O20": [2.19, 5.6, 9.39], "O24": [6.92, 0.82, 9.84], "O25": [7.36, 6.01, 2.31], "O28": [6.12, 3.82, 5.18], "O29": [8.39, 4.02, 6.78], "O31": [7.58, 6.76, 7.57], "O40": [7.96, 3.38, 1.26], "O41": [7.82, 9.05, 9.35], "O46": [4.67, 6.46, 5.11], "O51": [7.7, 6.85, 10.48], "O55": [1.99, 6.95, 0.92], "O62": [3.31, 3.6, 4.55], "Sc65": [9.31, 6.52, 8.58], "Sc72": [6.54, 5.09, 6.86], "Sc73": [5.55, 1.88, 8.73], "Sc78": [8.6, 5.37, 0.8], "Sc83": [7.63, 10.57, 8.19], "Sc89": [3.4, 5.66, 1.33], "Sc91": [6.36, 7.73, 8.98], "Sc93": [9.47, 2.98, 8.34], "Sc95": [6.0, 3.88, 0.68], "Sc96": [0.74, 6.57, 2.44], "Sc99": [5.99, 5.4, 3.77], "Sc103": [8.29, 1.43, 0.39], "Br105": [7.45, 4.21, 9.45]}}, {"charge": "−1", "unpaired_electrons": 0, "carriers": "on or beside the defect", "lowest_of_the_charges_tried_at_fermi_levels": "above 5.21 eV", "formation_energy_in_r2scan_ev": 9.78, "correction_included_in_hse06_ev": -0.09, "bonds_of_the_added_Br": "Sc at 2.60, Sc at 2.62, Sc at 2.81, Sc at 2.90, Sc at 3.05, Sc at 3.08 Å", "other_minima": [{"uncorrected_energy_over_this_in_hse06_ev": -0.07, "unpaired_electrons": 2, "carriers": "some trapped elsewhere in the film"}], "unpaired_electrons_tried_in_either_method": [0, 2], "starts": {"HSE06": 2, "r²SCAN": 13}, "largest_force_ev_per_angstrom": 0.031, "relaxed_positions_of_atoms_that_moved_over_0.15_angstrom": {"O5": [10.32, 4.81, 9.06], "O7": [7.47, 6.24, 5.15], "O11": [0.39, 3.29, 7.32], "O14": [5.24, 3.85, 2.54], "O18": [10.46, 4.63, 1.38], "O19": [6.55, 9.07, 4.49], "O24": [6.93, 0.9, 9.83], "O25": [7.4, 6.1, 2.47], "O27": [2.13, 5.14, 2.92], "O28": [6.1, 3.79, 5.17], "O29": [8.38, 4.0, 6.81], "O31": [7.58, 6.79, 7.64], "O40": [7.91, 3.37, 1.29], "O41": [7.71, 9.15, 9.44], "O46": [4.6, 6.47, 5.08], "O51": [7.76, 6.88, 10.44], "O55": [1.93, 6.94, 0.92], "O60": [4.81, 5.63, 10.86], "O62": [3.27, 3.59, 4.57], "Sc65": [9.28, 6.51, 8.66], "Sc72": [6.57, 5.12, 6.87], "Sc73": [5.55, 1.92, 8.73], "Sc78": [8.52, 5.38, 0.86], "Sc83": [7.63, 10.6, 8.2], "Sc84": [6.12, 6.94, 0.95], "Sc89": [3.36, 5.66, 1.33], "Sc91": [6.33, 7.76, 9.0], "Sc93": [9.46, 2.99, 8.37], "Sc95": [5.95, 3.91, 0.68], "Sc96": [0.7, 6.57, 2.45], "Sc97": [4.09, 8.11, 3.7], "Sc99": [5.96, 5.4, 3.79], "Sc101": [2.69, 5.5, 4.84], "Sc103": [8.26, 1.45, 0.41], "Br105": [7.43, 4.23, 9.49]}}]}